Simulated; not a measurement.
{"formula": "Ca2B2O5", "space_group": "P2_12_12_1", "property": "lattice thermal conductivity", "of": {"temperature_K": 600}, "method": {"name": "the phonons' Boltzmann equation with three-phonon, four-phonon and isotope scattering, and wave-like tunnelling between branches, on forces from r²SCAN", "program": "The DFT code, phono3py 4.13 and FourPhonon 1.3, with our own scripts for the force constants", "known_error": "In our test of r²SCAN near 300 K on 7 crystals with such strongly damped phonons, it was typically a factor of 1.4 from the measured value, and mostly too low."}, "notes": ["The conductivity is a mean over directions, for the perfect lattice as it is at 0 K, whether or not that survives to this temperature.", "The force constants were fitted to the forces in 70 randomly displaced supercells, with Born charges found by perturbation theory with r²SCAN.", "The strongest bonds set the cubic forces' share, which says little of a loosely held atom.", "The carriers' medians are weighted by the heat that each mode carries, and that of the free path needn't be the product of the other two. These medians follow whichever modes still carry the heat, so more scattering can raise them.", "Branches are counted from the lowest at each wavevector.", "The phonons' mesh has 135 wavevectors, and a listed mode's share of the heat is that of all its equivalent wavevectors together. The modes nearest Γ also stand for the longer waves that the mesh misses, so their shares, and those of the lowest frequencies, depend on the mesh. The four-phonon rates are sampled at random, so the lifetime and share of a mode that is scattered mostly that way can be far off.", "Tunnelling between branches is in the conductivity, and is left out of the shares of the heat and of the medians. Tunnelling isn't calculated again for any figure in grains, with one isotope or without four-phonon scattering.", "The grains' walls are taken to scatter every phonon.", "Wavevectors q are in the reciprocal axes of the conventional cell.", "The remaining notes are on the crystal's structure and ground state.", "The gap in r²SCAN is typically 20 to 30% too narrow, by our tests."], "caution": "Some of these results are doubtful; see the notes after them.", "values": {"conductivity_W_per_m_K": 2.0, "conductivity_by_axis_W_per_m_K": {"a": 2.3, "b": 1.9, "c": 1.7}, "isotopically_pure_conductivity_W_per_m_K": 2.0, "conductivity_in_100_nm_grains_W_per_m_K": 1.8, "lattice_thermal_diffusivity_mm2_per_s": 0.67, "isochoric_heat_capacity_MJ_per_m3_K": 2.92, "heat_carriers": {"median_free_path_nm": 9.4, "median_speed_km_per_s": 3.3, "median_lifetime_ps": 2.6, "percent_of_heat_capacity_that_carries_half_the_heat": 0.63}, "frequency_below_which_heat_is_carried_cm-1": {"50%": 73, "90%": 206}, "percent_of_heat_by_frequency_cm-1": {"0 to 50": 27, "50 to 100": 44, "100 to 150": 13, "150 to 200": 5, "200 to 250": 3, "250 to 300": 2, "300 to 350": 1, "over 350": 4}, "percent_of_heat_by_branch": {"1": 23, "2": 20, "3": 11, "4": 8, "5": 8, "6": 4, "7 to 108": 27}, "modes_that_carry_the_most_heat": [{"branch": 1, "at": "q = (1/9, 0, 1/3)", "equivalent_wavevectors": 4, "frequency_cm-1": 40, "speed_km_per_s": 3.3, "lifetime_ps": 9.6, "percent_of_heat": 4.5}, {"branch": 1, "at": "q = (1/9, 1/5, 1/3)", "equivalent_wavevectors": 8, "frequency_cm-1": 58, "speed_km_per_s": 3.5, "lifetime_ps": 5.0, "percent_of_heat": 4.2}, {"branch": 5, "at": "q = (1/9, 0, 1/3)", "equivalent_wavevectors": 4, "frequency_cm-1": 79, "speed_km_per_s": 6.0, "lifetime_ps": 2.6, "percent_of_heat": 4.0}, {"branch": 2, "at": "q = (1/9, 0, 1/3)", "equivalent_wavevectors": 4, "frequency_cm-1": 43, "speed_km_per_s": 3.3, "lifetime_ps": 7.8, "percent_of_heat": 3.6}, {"branch": 3, "at": "q = (1/9, 0, 0)", "equivalent_wavevectors": 2, "frequency_cm-1": 65, "speed_km_per_s": 5.3, "lifetime_ps": 4.2, "percent_of_heat": 3.1}, {"branch": 2, "at": "q = (0, 0, 1/3)", "equivalent_wavevectors": 2, "frequency_cm-1": 25, "speed_km_per_s": 4.0, "lifetime_ps": 15, "percent_of_heat": 2.8}, {"branch": 1, "at": "q = (0, 1/5, 1/3)", "equivalent_wavevectors": 4, "frequency_cm-1": 40, "speed_km_per_s": 3.1, "lifetime_ps": 6.0, "percent_of_heat": 2.5}, {"branch": 2, "at": "q = (1/9, 1/5, 1/3)", "equivalent_wavevectors": 8, "frequency_cm-1": 64, "speed_km_per_s": 3.4, "lifetime_ps": 3.0, "percent_of_heat": 2.4}], "heat_capacity_weighted_anharmonic_linewidth_percent_of_frequency": 5.0, "that_linewidth_without_four_phonon_scattering_percent": 3.2, "cubic_forces_at_classical_thermal_displacements_percent_of_harmonic": 19, "four_phonon_percent_of_heat_carrying_phonons_scattering": 22, "tunnelling_percent_of_conductivity": 37}, "structure": {"cell": {"a": 3.545, "b": 6.342, "c": 19.219}, "sites": [["Ca", "4a", 0.2044, 0.1985, 0.2893], ["Ca", "4a", 0.2024, 0.0583, 0.5619], ["B", "4a", 0.1438, 0.4987, 0.5825], ["B", "4a", 0.1845, 0.2844, 0.8437], ["O", "4a", 0.0017, 0.2021, 0.9039], ["O", "4a", 0.188, 0.5151, 0.3523], ["O", "4a", 0.2004, 0.4422, 0.5153], ["O", "4a", 0.2072, 0.3599, 0.635], ["O", "4a", 0.2092, 0.1748, 0.7831]], "relaxed_in": "r²SCAN", "starting_structure": "a measured one from the Crystallography Open Database"}, "ground_state": {"method": "r²SCAN", "program": "dft", "energy_above_hull_meV_per_atom": 0, "magnetic_order": "none"}, "notes_on_the_results": {"notes": ["The conductivity would be 21% higher without four-phonon scattering, and unchanged in the relaxation-time approximation.", "Our own correction for the longest sound waves, which phono3py's mesh samples poorly, gives 11% of the conductivity.", "At 600 K its phonons are strongly damped. Heat then also shifts their frequencies, which is left out, and can change the value by a third or more.", "A separate calculation of its harmonic spectrum, by frozen waves, found no imaginary mode at its own wavevectors."]}, "run_times": {"this_property": ["Drawing of randomly displaced supercells: 5 s on 4 vCPUs (Intel Xeon).", "r²SCAN single point, 74 runs: from 23 s (108 atoms, 4 k-points) to 2.6 min (180 atoms, 4 k-points) on 16 vCPUs, summing to 65 min.", "r²SCAN DFPT permittivity and Born charges with their ground state (36 atoms, 24 k-points): 3.9 min on 16 vCPUs (AMD EPYC).", "phono3py and FourPhonon, phonon Boltzmann transport with three-phonon scattering and randomly sampled four-phonon processes, after a fit of force constants to given forces (36 atoms, 135 three-phonon q-points): 12 min on 16 vCPUs (Intel Xeon).", "Together these used 22 vCPU-hours."]}}